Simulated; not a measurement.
{"series": "The ions of Ru(allyl)I(CO)ₙ, in the gas", "what_changes": "the number of CO ligands, n", "about": "These values are gathered from the members' own records, and the series may have further members that aren't given here. A pair of members is compared in the methods that have both. The methods disagree on it if two put it in opposite orders, each by more than any stated margin, and it's otherwise too close to tell if one is within that margin. Signs are counted likewise. A percentage is null where the mean size is within the margin. Agreement between methods doesn't show that they're right.", "quantities": [{"quantity": "the vertical ionisation energy, in eV", "methods_and_checks": ["Single points in PySCF, in a triple-zeta basis with diffuse functions (quadruple zeta for CCSD(T)), on ωB97X-D3(BJ) structures, with a shared spin–orbit shift and, unless the value is vertical, zero-point energy. A member may never have been made. The check that follows covers only the members that are marked as within it. On 24 measured vertical ionisation energies of transition metals' compounds (d⁰ and d¹⁰ halides and oxides, metallocenes and two carbonyls), ωB97M-V is off by a mean of 0.22 eV (2.3%), which passes the limit of 5% that was set beforehand, as do its trends."], "members": [{"member": "Ru(allyl)I", "ωB97M-V": 8.06, "PBE0-D3(BJ)": 7.87, "r²SCAN-D4": 7.73, "B2GP-PLYP-D3(BJ)": 8.07, "CCSD(T)": 7.98}, {"member": "Ru(allyl)I(CO)", "ωB97M-V": 8.34, "PBE0-D3(BJ)": 8.22, "r²SCAN-D4": 8.15, "B2GP-PLYP-D3(BJ)": 8.42, "CCSD(T)": 8.42}, {"member": "Ru(allyl)I(CO)2", "ωB97M-V": 7.97, "PBE0-D3(BJ)": 7.91, "r²SCAN-D4": 7.87, "B2GP-PLYP-D3(BJ)": 7.91}, {"member": "Ru(allyl)I(CO)3", "ωB97M-V": 8.18, "PBE0-D3(BJ)": 8.2, "r²SCAN-D4": 8.21, "B2GP-PLYP-D3(BJ)": 8.25}], "agreement": {"margin": 0.05, "all methods": {"on_each_member's_sign": {"agree": 4, "disagree": 0}, "on_each_pair's_order": {"agree": 4, "disagree": 2}}, "PBE0-D3(BJ) against ωB97M-V": {"on_each_member's_sign": {"agree": 4, "disagree": 0}, "on_each_pair's_order": {"agree": 4, "disagree": 0, "too_close_to_tell": 2}, "mean_difference": -0.0875, "mean_absolute_difference_as_percent_of_the_mean_size": 1.2, "mean_absolute_difference_in_changes_between_members_as_percent_of_their_mean_size": 56.1}, "r²SCAN-D4 against ωB97M-V": {"on_each_member's_sign": {"agree": 4, "disagree": 0}, "on_each_pair's_order": {"agree": 4, "disagree": 2}, "mean_difference": -0.147, "mean_absolute_difference_as_percent_of_the_mean_size": 2.0, "mean_absolute_difference_in_changes_between_members_as_percent_of_their_mean_size": 95.1}, "B2GP-PLYP-D3(BJ) against ωB97M-V": {"on_each_member's_sign": {"agree": 4, "disagree": 0}, "on_each_pair's_order": {"agree": 6, "disagree": 0}, "mean_difference": 0.025, "mean_absolute_difference_as_percent_of_the_mean_size": 0.7, "mean_absolute_difference_in_changes_between_members_as_percent_of_their_mean_size": 39.0}, "CCSD(T) against ωB97M-V": {"on_each_member's_sign": {"agree": 2, "disagree": 0}, "on_each_pair's_order": {"agree": 1, "disagree": 0}, "mean_difference": 0.0, "mean_absolute_difference_as_percent_of_the_mean_size": 1.0, "mean_absolute_difference_in_changes_between_members_as_percent_of_their_mean_size": 57.1}}}, {"quantity": "the adiabatic ionisation energy, in eV", "methods_and_checks": ["Single points in PySCF, in a triple-zeta basis with diffuse functions (quadruple zeta for CCSD(T)), on ωB97X-D3(BJ) structures, with a shared spin–orbit shift and, unless the value is vertical, zero-point energy. A member may never have been made. Each ion has the lowest form that any start reached. Other isomers weren't searched for, and may lie lower. The check that follows covers only the members that are marked as within it. On 23 measured adiabatic ionisation energies of transition metals' compounds (small oxides, carbonyls, Cp compounds and three monofluorides), ωB97M-V is off by a mean of 0.22 eV (2.9%), which passes the limit of 5% that was set beforehand, as do its trends."], "members": [{"member": "Ru(allyl)I", "note": "The methods disagree on the spin of Ru(allyl)I⁺: the quartet is lower in PBE0-D3(BJ) and r²SCAN-D4, by up to 0.13 eV. The relaxed Ru(allyl)I⁺ is taken as the doublet in every method.", "ωB97M-V": 7.83, "PBE0-D3(BJ)": 7.79, "r²SCAN-D4": 7.7, "B2GP-PLYP-D3(BJ)": 7.65, "CCSD(T)": 7.74}, {"member": "Ru(allyl)I(CO)", "ωB97M-V": 7.99, "PBE0-D3(BJ)": 7.94, "r²SCAN-D4": 7.93, "B2GP-PLYP-D3(BJ)": 8.11, "CCSD(T)": 8.09}, {"member": "Ru(allyl)I(CO)2", "ωB97M-V": 7.85, "PBE0-D3(BJ)": 7.82, "r²SCAN-D4": 7.81, "B2GP-PLYP-D3(BJ)": 7.82}, {"member": "Ru(allyl)I(CO)3", "ωB97M-V": 7.94, "PBE0-D3(BJ)": 7.96, "r²SCAN-D4": 7.98, "B2GP-PLYP-D3(BJ)": 7.96}], "agreement": {"margin": 0.05, "all methods": {"on_each_member's_sign": {"agree": 4, "disagree": 0}, "on_each_pair's_order": {"agree": 4, "disagree": 0, "too_close_to_tell": 2}}, "PBE0-D3(BJ) against ωB97M-V": {"on_each_member's_sign": {"agree": 4, "disagree": 0}, "on_each_pair's_order": {"agree": 4, "disagree": 0, "too_close_to_tell": 2}, "mean_difference": -0.025, "mean_absolute_difference_as_percent_of_the_mean_size": 0.4, "mean_absolute_difference_in_changes_between_members_as_percent_of_their_mean_size": 38.6}, "r²SCAN-D4 against ωB97M-V": {"on_each_member's_sign": {"agree": 4, "disagree": 0}, "on_each_pair's_order": {"agree": 4, "disagree": 0, "too_close_to_tell": 2}, "mean_difference": -0.0475, "mean_absolute_difference_as_percent_of_the_mean_size": 0.9, "mean_absolute_difference_in_changes_between_members_as_percent_of_their_mean_size": 93.0}, "B2GP-PLYP-D3(BJ) against ωB97M-V": {"on_each_member's_sign": {"agree": 4, "disagree": 0}, "on_each_pair's_order": {"agree": 4, "disagree": 0, "too_close_to_tell": 2}, "mean_difference": -0.0175, "mean_absolute_difference_as_percent_of_the_mean_size": 1.1, "mean_absolute_difference_in_changes_between_members_as_percent_of_their_mean_size": 166.7}, "CCSD(T) against ωB97M-V": {"on_each_member's_sign": {"agree": 2, "disagree": 0}, "on_each_pair's_order": {"agree": 1, "disagree": 0}, "mean_difference": 0.005, "mean_absolute_difference_as_percent_of_the_mean_size": 1.2, "mean_absolute_difference_in_changes_between_members_as_percent_of_their_mean_size": 118.7}}}, {"quantity": "the adiabatic electron affinity, in eV", "methods_and_checks": ["Single points in PySCF, in a triple-zeta basis with diffuse functions (quadruple zeta for CCSD(T)), on ωB97X-D3(BJ) structures, with a shared spin–orbit shift and, unless the value is vertical, zero-point energy. A member may never have been made. Each ion has the lowest form that any start reached. Other isomers weren't searched for, and may lie lower. The check that follows covers only the members that are marked as within it. On 36 measured adiabatic electron affinities of transition metals' compounds (mostly oxides and carbonyls, with only two halides), ωB97M-V is off by a mean of 0.20 eV (9.8%), which passes the limit of 12% that was set beforehand, as do its trends."], "members": [{"member": "Ru(allyl)I", "ωB97M-V": 1.93, "PBE0-D3(BJ)": 1.8, "r²SCAN-D4": 1.78, "B2GP-PLYP-D3(BJ)": 2.0, "CCSD(T)": 1.99}, {"member": "Ru(allyl)I(CO)", "ωB97M-V": 2.0, "PBE0-D3(BJ)": 1.91, "r²SCAN-D4": 1.83, "B2GP-PLYP-D3(BJ)": 1.81, "CCSD(T)": 1.84}, {"member": "Ru(allyl)I(CO)2", "ωB97M-V": 2.07, "PBE0-D3(BJ)": 2.06, "r²SCAN-D4": 2.11, "B2GP-PLYP-D3(BJ)": 2.05}, {"member": "Ru(allyl)I(CO)3", "note": "Ru(allyl)I(CO)3⁻ has 1 stretched or broken Ru–C bond (3.81 Å). So this value isn't comparable with an intact ion's.", "ωB97M-V": 1.16, "PBE0-D3(BJ)": 1.34, "r²SCAN-D4": 1.47, "B2GP-PLYP-D3(BJ)": 1.28}], "agreement": {"margin": 0.05, "all methods": {"on_each_member's_sign": {"agree": 4, "disagree": 0}, "on_each_pair's_order": {"agree": 4, "disagree": 1, "too_close_to_tell": 1}}, "PBE0-D3(BJ) against ωB97M-V": {"on_each_member's_sign": {"agree": 4, "disagree": 0}, "on_each_pair's_order": {"agree": 6, "disagree": 0}, "mean_difference": -0.0125, "mean_absolute_difference_as_percent_of_the_mean_size": 5.7, "mean_absolute_difference_in_changes_between_members_as_percent_of_their_mean_size": 36.1}, "r²SCAN-D4 against ωB97M-V": {"on_each_member's_sign": {"agree": 4, "disagree": 0}, "on_each_pair's_order": {"agree": 5, "disagree": 0, "too_close_to_tell": 1}, "mean_difference": 0.0075, "mean_absolute_difference_as_percent_of_the_mean_size": 9.4, "mean_absolute_difference_in_changes_between_members_as_percent_of_their_mean_size": 58.2}, "B2GP-PLYP-D3(BJ) against ωB97M-V": {"on_each_member's_sign": {"agree": 4, "disagree": 0}, "on_each_pair's_order": {"agree": 4, "disagree": 1, "too_close_to_tell": 1}, "mean_difference": -0.005, "mean_absolute_difference_as_percent_of_the_mean_size": 5.6, "mean_absolute_difference_in_changes_between_members_as_percent_of_their_mean_size": 36.4}, "CCSD(T) against ωB97M-V": {"on_each_member's_sign": {"agree": 2, "disagree": 0}, "on_each_pair's_order": {"agree": 0, "disagree": 1}, "mean_difference": -0.05, "mean_absolute_difference_as_percent_of_the_mean_size": 5.6, "mean_absolute_difference_in_changes_between_members_as_percent_of_their_mean_size": 314.3}}}, {"quantity": "the peak of the total cross section for ionisation by electrons, in Å²", "methods_and_checks": ["The binary-encounter-Bethe (BEB) model, on PySCF's Hartree–Fock orbitals with its threshold moved to DFT's ionisation energy, or on G₀W₀'s levels from ωB97X-D3(BJ). Both have core potentials beyond Ne. On 1 measured peak cross section of a transition metal's compound, BEB on Hartree–Fock's levels is off by 0.30 Å² (2.0%), but that is too few to judge."], "members": [{"member": "Ru(allyl)I", "BEB on Hartree–Fock's levels": 17.6, "BEB on G₀W₀'s levels": 20.2}, {"member": "Ru(allyl)I(CO)", "BEB on Hartree–Fock's levels": 19.6, "BEB on G₀W₀'s levels": 22.6}, {"member": "Ru(allyl)I(CO)2", "BEB on Hartree–Fock's levels": 21.9, "BEB on G₀W₀'s levels": 25.4}, {"member": "Ru(allyl)I(CO)3", "BEB on Hartree–Fock's levels": 24.5, "BEB on G₀W₀'s levels": 28.2}], "agreement": {"BEB on G₀W₀'s levels against BEB on Hartree–Fock's levels": {"on_each_member's_sign": {"agree": 4, "disagree": 0}, "on_each_pair's_order": {"agree": 6, "disagree": 0}, "mean_difference": 3.2, "mean_absolute_difference_as_percent_of_the_mean_size": 15.3, "mean_absolute_difference_in_changes_between_members_as_percent_of_their_mean_size": 16.5}}}, {"quantity": "the mean static electronic polarisability, in Å³", "methods_and_checks": ["ωB97M-V without its VV10 term, in PySCF, with all electrons in x2c-TZVPPall and diffuse functions. The polarisability is the electronic part alone, from the dipole in small static fields. The check that follows covers only the members that are marked as within it. On 16 measured polarisabilities (of hydrides, halides, three metallocenes and OsO4), ωB97M-V is off by a mean of 0.31 Å³ (3.6%), which passes the limit of 6% that was set beforehand, as do its trends."], "members": [{"member": "Ru(allyl)I", "ωB97M-V": 16.8}, {"member": "Ru(allyl)I(CO)", "ωB97M-V": 18.7}, {"member": "Ru(allyl)I(CO)2", "ωB97M-V": 20.7}, {"member": "Ru(allyl)I(CO)3", "ωB97M-V": 22.3}]}]}